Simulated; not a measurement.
{"formula": "BaSb2", "space_group": "P2_1/m", "property": "Seebeck coefficient against doping and temperature", "of": {"carriers": "electrons"}, "method": {"name": "Boltzmann equation at a constant relaxation time, on HSE06's bands with spin–orbit coupling, as our own script fitted them to its levels and r²SCAN's", "program": "The DFT code and BoltzTraP2 26.3.1", "known_error": "In our tests on five undoped semimetals at 300 K, it had the wrong sign in two, and missed the measured coefficients by 8 to 79 μV/K, while it gave another, Fe₂VAl, a false gap of about 1 eV. In later tests with the DFT code on ScAs and WSi₂, whose bands overlap by over 1 eV, it had the right signs, and missed their small coefficients by up to 7 μV/K. Our only test on a doped crystal whose bands overlap by over 0.1 eV in r²SCAN was Cu₃SbSe₄, which is really a semiconductor, and there it missed measured coefficients by up to 370 μV/K."}, "notes": ["BoltzTraP2 interpolated the bands from 536 k-points that symmetry leaves distinct, and misses further points near the edges by about 5 meV.", "Each mass is that of one parabolic band with as many electrons and the same conductivity or Seebeck coefficient. Those are of the electrons alone, and count the undoped crystal's own among them.", "The values without an axis are for grains of all orientations side by side. In so low a symmetry the axes are the conductivity's principal ones, which are found anew at each doping and temperature.", "While one sign of carrier conducts, the coefficient depends on how the relaxation time changes with energy, and not on its length. The second set of values has scattering in proportion to the density of states, which in doped crystals missed measurements by more, nearly always falling short, and sometimes had the wrong sign. Among undoped semimetals it had the measured sign in CoSi, NbP, NbAs, TaAs and ScAs, but on r²SCAN's bands not in Fe₂VAl.", "Doping only moves the Fermi level in the static crystal's bands, which is crude at 10²¹ per cm³. Phonon drag and polarons are left out, and whether the crystal can be so doped or so heated isn't calculated."], "caution": "Some of these results are doubtful; see the notes after them.", "values": {"seebeck_coefficient_microvolt_per_K": null}, "structure": {"cell": {"a": 5.194, "b": 4.388, "c": 9.469, "beta": 101.13}, "sites": [["Ba", "2e", 0.0859, 0.25, 0.2152], ["Sb", "2e", 0.4536, 0.25, 0.8965], ["Sb", "2e", 0.6704, 0.25, 0.4782]], "relaxed_in": "r²SCAN+rVV10", "starting_structure": "a calculated one from the Materials Project"}, "ground_state": {"method": "r²SCAN+rVV10", "program": "dft", "energy_above_hull_meV_per_atom": 0, "magnetic_order": "none"}, "notes_on_the_results": {"notes": ["The fit to HSE06's levels misses by more than our check allows. So the figures are only a guide, and aren't counted as this crystal's values.", "The bands are r²SCAN's, corrected by a fit to HSE06's own levels at 87 k-points. Near the edges the fit misses a point that is left out of it by about 31 meV, on average.", "The bands have an overlap of 0.02 eV, against an overlap of 0.10 eV in r²SCAN with spin–orbit coupling. A narrow gap or an overlap can change much with the method, and these results with it. HSE06 was made self-consistent on a thin k-mesh, which can widen a narrow gap by about 0.05 eV.", "Within 0.3 eV of their bottom, the conduction bands have minima at a point near k = (0.5, 0.01, −0.23) (2 valleys), at a point near k = (0.17, 0, 0.15) (2 valleys, 0.02 eV higher) and at a point near k = (0, 0.4, 0) (2 valleys, 0.20 eV higher). Here k is in the reciprocal axes of the conventional cell. Near the conduction band's bottom the fit misses one of HSE06's own levels by 53 meV, so a valley there may be only the fit's, and the electrons' masses and coefficients may be well off. Valleys with a barrier of under 15 meV between them count as one.", "If the real crystal has a gap, even HSE06 may leave it too narrow or closed, since the structure was relaxed without one, which can move the bonds that set it.", "The undoped crystal's own electrons and holes change the coefficient by 10 μV/K or more up to 10¹⁹ per cm³ at 300 K, up to 10²⁰ at 600 K and up to 10²⁰ at 900 K, and the second set's often at heavier doping and lower temperature too. Those values hang on the overlap, and on giving electrons and holes the same relaxation time.", "The undoped values hang on the overlap, and the coefficient above all on the assumption that electrons and holes have the same relaxation time. At 600 and 900 K the two sets disagree even in its sign, so the bands alone don't settle it.", "The highest power factor is sought among the dopings of 10¹⁷ to 10²¹ per cm³ that give the coefficient the carriers' own sign, and leave the Fermi level within 0.5 eV of the overlap. At 900 K its coefficient is under 100 μV/K in size, so the carriers' own conduction of heat would leave a poor thermoelectric.", "The remaining notes are on the crystal's structure and ground state.", "The ground state's bands, in r²SCAN+rVV10, touch or overlap only slightly, and that functional can close a real gap."]}, "run_times": {"this_property": ["r²SCAN single point, 2 runs (6 atoms): 9 s (48 k-points) and 21 s (432 k-points) on 4 vCPUs (AMD EPYC).", "r²SCAN single point with band energies (6 atoms, 224 k-points, bands at 318 k-points): 22 s on 16 vCPUs (AMD EPYC).", "r²SCAN single point with band energies, 2 runs (6 atoms, 224 k-points): 15 s (bands at 32 k-points) and 16 s (bands at 27 k-points) on 4 vCPUs (AMD EPYC).", "r²SCAN+SOC single point with band energies, 9 runs (6 atoms, 240 k-points): from 13 s (bands at 19 k-points) to 33 s (bands at 129 k-points) on 16 vCPUs (AMD EPYC), summing to 3.8 min.", "Gaussian-process model of a hybrid's correction to the bands, 5 runs: 1 to 2 s each on 4 vCPUs, summing to 7 s.", "HSE06+SOC single point with band energies, 4 runs (6 atoms, 24 k-points, light settings): from 8.2 min (bands at 18 k-points) to 11 min (bands at 22 k-points) on 16 vCPUs (AMD EPYC), summing to 36 min.", "BoltzTraP2, band interpolation and Boltzmann transport (6 atoms, 6 bands, 536 irreducible k-points): 28 s on 4 vCPUs (Intel Xeon).", "BoltzTraP2, band interpolation and search for valleys (6 atoms, 6 bands, 536 irreducible k-points): 24 s on 4 vCPUs (Intel Xeon).", "Together these used 11 vCPU-hours."]}}